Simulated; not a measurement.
{"stack_from_the_bottom_up": "Rh(111) | Ir(111), with about 25% of the two first planes' atoms exchanged", "subject": "The electrical resistance and the adhesion of a join of two conductors whose first planes are mixed, as at the floor of a via in a chip's wiring.", "series": ["Joins of Rh(111) and Ir(111) (what changes is the share of the two first planes' atoms that have changed places)"], "method": {"structure": "Plane-wave PAW r²SCAN in our DFT code, at 0 K, with a smooth cutoff centred on 570 eV and no spin–orbit coupling. The slab has 80 atoms and 51 Å², with vacuum beyond it and a dipole correction. Its crystals share one plane lattice, at which each bulk was relaxed along the normal. Each lead's outer planes keep that bulk's spacing, and the upper ones move as one block. The rest was relaxed with 16 k-points in the plane and 0.2 eV of Gaussian smearing, without spin.", "search": "The learned potentials PET-MAD-XS and PET-MAD proposed forms, in 360 relaxations and short anneals. Those varied each crystal's translation and twin, and the number of each lead's atoms at its face (by whole formula units), which come from or go to its bulk. 2 of 2 independent searches ended within 0.01 J/m² of PET-MAD's lowest. r²SCAN relaxed 6 forms, and in the lowest 2 pairs of atoms were exchanged at random between the two first planes, of 8 and 8 atoms. That was done three times, and the lowest after relaxation is given. The mixing is imposed, and needn't be stable. The faces, their orientation and the repeat were chosen.", "resistance": "Landauer transmission at zero bias between two semi-infinite perfect crystals, from plane-wave PAW DFT in our DFT code, in r²SCAN, PBEsol, LAK (the meta-GGA of Lebeda, Aschebrock and Kümmel) and PBEsol+SOC (with spin–orbit coupling), all on one structure. The junction's potential comes from a slab of 160 atoms, with about 15 Å or more of each crystal, k-points that span 38 Å or more, a Gaussian smearing of 0.1 eV and no search for lower electronic states. Each crystal's potential comes from a bulk run of its own. The plane waves fade out smoothly around 570 eV in r²SCAN, 360 eV in PBEsol, 570 eV in LAK and 360 eV in PBEsol+SOC. The conductance per area, G, is averaged over the electrons' energies at 300 K, with the atoms at rest, and is summed over 100 inequivalent k-points in r²SCAN, on a fixed mesh of 14×14. With G₁ and G₂ the perfect crystals' ballistic conductances, the specific resistance is 1/G − (1/G₁ + 1/G₂)/2, a formula that takes the arriving electrons' directions to be randomised. 1 fΩ m² is 10⁻¹⁵ Ω m².", "adhesion": "The work of adhesion parts two materials. A bare lead is left with a perfect, pure face, for which any atoms come from or go to its bulk. So it includes the energy of unmixing. Each half keeps the stack's plane lattice, and was shaken and relaxed by r²SCAN, with no search for reconstructions. The energies are single points with 32 k-points and 0.15 eV of smearing, extrapolated to none, each with a search for lower electronic states, which tries other magnetic orders in r²SCAN only. PBEsol and RPBE use r²SCAN's structures, scaled evenly to their own mean volume of the two leads."}, "checks_and_errors": {"resistance": "This method missed its lab check. On sharp joins of 27 pairs of elemental metals, the main method differed from the resistances measured in cold, mostly sputtered multilayers by a factor of 1.8 on average, with 16 too high, and several off by over threefold. A magnet counted by a quarter of the sum of its two spins' resistances. Without the 4 pairs that mix most in those samples the mean factor was 1.6. Where two pairs' measurements differ by over 75%, it ordered them rightly 83% of the time. Through a layer of h-BN it was many orders of magnitude under the one measurement, whose transferred sheet may not have been in clean contact. We found no usable measurement for a conducting liner, a residue or a compound's join. As a second code, SIESTA with TBtrans repeated 88 of our smaller junctions in PBEsol, on the same structures and by the same formula. Of those, 53 had a liner or residue, and 81 were drawn at random. It gave no result on 2 more. It hadn't finished 2 more. Our DFT code's whole resistance differed from SIESTA's by a median 1.9%, and by at most 17%.", "adhesion": "Works of adhesion missed our lab check, on 12 similar pairs, nearly all with Cu. Clean cells at 0 K differed from the measurements, most of which were made hot, by 99% of their size on average (10 too high).", "our_tests_of_these_stacks": "In 12 stacks, longer leads with refined k-points moved the resistance by under 4%, but by 9% through graphene. In eight, denser k-points moved the work by under 1%. The other samples show how much the arrangement matters.", "limits": "Each arrangement is one small periodic patch. A small repeat has no widely spaced misfit dislocations, and fixes the crystals' orientation and strain."}, "layers_in_r²SCAN": {"lower Rh": {"crystal": "fcc", "surface_cells": 8, "principal_strains_in_the_plane_percent": [0.6, 0.6], "strain_along_the_normal_percent": -0.3}, "upper Ir": {"crystal": "fcc", "surface_cells": 8, "principal_strains_in_the_plane_percent": [-0.6, -0.6], "strain_along_the_normal_percent": 0.3, "least_angle_between_its_closest_rows_and_those_of_the_crystal_below_deg": 0}, "atoms_added_to_the_lower_and_the_upper_lead's_perfect_face": [0, 0]}, "resistance": {"by_method": {"r²SCAN": {"specific_resistance_fOhm_m2": 0.072, "conductance_per_fOhm_m2": 1.782, "perfect_crystal's_ballistic_conductance_per_fOhm_m2": {"lower Rh": 2.19, "upper Ir": 1.91}, "percent_of_channels_reflected": {"lower Rh": 18.8, "upper Ir": 6.88}, "percent_that_must_reflect_for_want_of_a_channel_at_the_same_wavevector_of_this_cell": {"lower Rh": 13.0, "upper Ir": 0.0}, "change_in_the_resistance_on_every_other_k_point_percent": 3.6}, "PBEsol": {"specific_resistance_fOhm_m2": 0.0639, "conductance_per_fOhm_m2": 1.807, "perfect_crystal's_ballistic_conductance_per_fOhm_m2": {"lower Rh": 2.17, "upper Ir": 1.93}, "percent_of_channels_reflected": {"lower Rh": 16.8, "upper Ir": 6.31}, "percent_that_must_reflect_for_want_of_a_channel_at_the_same_wavevector_of_this_cell": {"lower Rh": 11.0, "upper Ir": 0.0}, "change_in_the_resistance_on_every_other_k_point_percent": 1.8}, "LAK": {"specific_resistance_fOhm_m2": 0.0865, "conductance_per_fOhm_m2": 1.731, "perfect_crystal's_ballistic_conductance_per_fOhm_m2": {"lower Rh": 2.22, "upper Ir": 1.88}, "percent_of_channels_reflected": {"lower Rh": 22.0, "upper Ir": 7.94}, "percent_that_must_reflect_for_want_of_a_channel_at_the_same_wavevector_of_this_cell": {"lower Rh": 15.0, "upper Ir": 0.0}, "change_in_the_resistance_on_every_other_k_point_percent": 3.1}, "PBEsol+SOC": {"specific_resistance_fOhm_m2": 0.083, "conductance_per_fOhm_m2": 1.692, "perfect_crystal's_ballistic_conductance_per_fOhm_m2": {"lower Rh": 2.12, "upper Ir": 1.84}, "percent_of_channels_reflected": {"lower Rh": 20.2, "upper Ir": 7.87}, "percent_that_must_reflect_for_want_of_a_channel_at_the_same_wavevector_of_this_cell": {"lower Rh": 14.0, "upper Ir": 0.0}, "change_in_the_resistance_on_every_other_k_point_percent": -0.1}}, "range_across_methods_as_percent_of_their_mean": 29.5, "what_it_adds_to_a_via_of_10_by_10_nm_in_r²SCAN_ohm": 0.72, "specific_resistance_if_the_join_scattered_every_electron_at_random_from_r²SCAN's_leads_fOhm_m2": 0.489}, "adhesion": {"lower Rh | upper Ir": {"work_of_adhesion_J_m2": {"r²SCAN": 4.87, "PBEsol": 5.25, "RPBE": 4.01}, "work_functions_of_the_parted_faces_in_r²SCAN_eV": {"lower half": 5.12, "upper half": 5.57}}}, "other_samples": [{"r²SCAN_energy_over_the_given_form_J_m2": 0.001, "r²SCAN_specific_resistance_fOhm_m2": 0.0715}, {"r²SCAN_energy_over_the_given_form_J_m2": 0.004, "r²SCAN_specific_resistance_fOhm_m2": 0.0718}], "with_copper_for_comparison": {"Cu(111) | Rh(111)": {"specific_resistance_fOhm_m2": {"r²SCAN": 0.422, "PBEsol": 0.427, "LAK": 0.418}, "work_of_adhesion_J_m2": {"r²SCAN": 3.27, "PBEsol": 3.48, "RPBE": 2.46}}, "Cu(111) | Ir(111)": {"specific_resistance_fOhm_m2": {"r²SCAN": 0.486, "PBEsol": 0.488, "LAK": 0.503, "PBEsol+SOC": 0.496}, "work_of_adhesion_J_m2": {"r²SCAN": 3.39, "PBEsol": 3.57, "RPBE": 2.62}}}, "bonds_and_charges_in_r²SCAN": {"lower Rh | upper Ir": {"pairs_of_the_two_materials": {"Rh-Ir": {"shortest_A": 2.68, "within_3.4_A": {"per_nm2": 94.8, "mean_A": 2.7}}}, "atoms_at_the_interface": {"lower Rh": {"Rh": {"atoms": 8, "mean_bader_charge_e": 0.06, "mean_hirshfeld_moment_muB": 0.01}}, "upper Ir": {"Ir": {"atoms": 8, "mean_bader_charge_e": -0.06, "mean_hirshfeld_moment_muB": 0.01}}}}, "the leads' deeper relaxed planes": {"lower Rh": {"Rh": {"atoms": 16, "mean_bader_charge_e": 0.0, "mean_hirshfeld_moment_muB": -0.05}}, "upper Ir": {"Ir": {"atoms": 16, "mean_bader_charge_e": 0.0, "mean_hirshfeld_moment_muB": 0.0}}}, "net_bader_charge_e_per_nm2": {"lower Rh": 1.0, "upper Ir": -1.0}}, "notes": ["r²SCAN found moments of up to 0.4 μB in the stack and 0.5 μB in the lower half, counting the slab's far faces. The other methods' single points lost them, so those moments may be an artefact of r²SCAN."], "structure": {"about": "The relaxed slab. Its first 16 atoms and its next 16 are perfect crystal, which the lower and the upper lead continue.", "cell_A": [[7.152, 0.0, 0.0], [-1.0217, 7.0786, 0.0], [0.0, 0.0, 33.0]], "atoms_A": [["Rh", 5.109, 5.899, 8.687], ["Rh", 6.641, 1.475, 8.687], ["Rh", 0.0, 4.129, 8.687], ["Rh", 0.511, 6.784, 8.687], ["Rh", 2.043, 2.36, 8.687], ["Rh", 2.554, 5.014, 8.687], ["Rh", 4.087, 0.59, 8.687], ["Rh", 4.598, 3.244, 8.687], ["Rh", 5.619, 0.295, 6.5], ["Rh", 6.13, 2.949, 6.5], ["Rh", -0.511, 5.604, 6.5], ["Rh", 1.022, 1.18, 6.5], ["Rh", 1.533, 3.834, 6.5], ["Rh", 2.043, 6.489, 6.5], ["Rh", 3.576, 2.065, 6.5], ["Rh", 4.087, 4.719, 6.5], ["Ir", 3.574, 6.197, 24.108], ["Ir", 1.02, 5.313, 24.108], ["Ir", 5.617, 4.428, 24.108], ["Ir", 3.063, 3.543, 24.108], ["Ir", 0.509, 2.658, 24.108], ["Ir", 5.107, 1.773, 24.108], ["Ir", 2.552, 0.888, 24.108], ["Ir", -0.002, 0.004, 24.108], ["Ir", 5.617, 0.299, 26.334], ["Ir", 2.041, 6.492, 26.334], ["Ir", -0.513, 5.608, 26.334], ["Ir", 4.085, 4.723, 26.334], ["Ir", 1.531, 3.838, 26.334], ["Ir", 6.128, 2.953, 26.334], ["Ir", 3.574, 2.068, 26.334], ["Ir", 1.02, 1.183, 26.334], ["Rh", 5.614, 4.433, 17.457], ["Rh", -0.001, 4.124, 15.246], ["Rh", 0.5, 6.786, 15.249], ["Rh", 2.051, 2.356, 15.248], ["Rh", 2.555, 5.02, 15.248], ["Rh", 5.11, 1.771, 17.45], ["Rh", 4.601, 3.239, 15.241], ["Rh", 5.097, 5.915, 15.244], ["Rh", 6.133, 2.953, 13.049], ["Rh", -0.511, 5.6, 13.046], ["Rh", 1.008, 1.183, 13.053], ["Rh", 1.534, 3.841, 13.047], ["Rh", 2.044, 6.495, 13.056], ["Rh", 3.57, 2.065, 13.05], ["Rh", 4.088, 4.714, 13.048], ["Rh", 5.617, 0.298, 13.056], ["Rh", 5.616, 4.429, 10.848], ["Rh", 0.0, 0.002, 10.847], ["Rh", 0.509, 2.658, 10.849], ["Rh", 1.019, 5.312, 10.85], ["Rh", 2.553, 0.888, 10.851], ["Rh", 3.061, 3.544, 10.849], ["Rh", 3.572, 6.193, 10.85], ["Rh", 5.106, 1.771, 10.851], ["Ir", 0.515, 2.65, 17.448], ["Ir", 4.088, 0.59, 15.243], ["Ir", 2.561, 0.889, 17.451], ["Ir", 0.005, 0.002, 17.452], ["Ir", 3.568, 6.197, 17.452], ["Ir", 1.015, 5.306, 17.455], ["Ir", 6.635, 1.484, 15.245], ["Ir", 3.055, 3.554, 17.455], ["Ir", 1.527, 3.839, 19.668], ["Ir", 6.131, 2.953, 19.675], ["Ir", 3.576, 2.072, 19.669], ["Ir", 1.016, 1.184, 19.667], ["Ir", 5.62, 0.292, 19.668], ["Ir", 2.045, 6.496, 19.665], ["Ir", -0.511, 5.607, 19.673], ["Ir", 4.087, 4.716, 19.67], ["Ir", 2.555, 5.018, 21.902], ["Ir", -0.002, 4.131, 21.904], ["Ir", 4.597, 3.246, 21.903], ["Ir", 2.042, 2.362, 21.901], ["Ir", 6.638, 1.479, 21.902], ["Ir", 4.085, 0.594, 21.902], ["Ir", 0.509, 6.786, 21.901], ["Ir", 5.107, 5.903, 21.9]]}, "run_times": ["r²SCAN relaxation of a bulk crystal, in our DFT code, 2 runs (1 atoms): 6 to 7 s each on 8 vCPUs (AMD EPYC).", "r²SCAN relaxation of the bulk crystals on their common plane lattice, in our DFT code (1 atoms): 13 s on 16 vCPUs (AMD EPYC).", "search for the stack's forms with the learned potentials PET-MAD-XS and PET-MAD, 2 runs (80 atoms): 344 to 405 s each on 16 vCPUs (AMD EPYC).", "r²SCAN relaxation of the stack, in our DFT code, 9 runs (80 atoms): 17 to 34 s each on one H200.", "r²SCAN single point, in our DFT code, 5 runs (40 to 80 atoms): 29 to 74 s each on one H200.", "r²SCAN relaxation of one of the parted halves, in our DFT code, 2 runs (40 atoms): 13 to 17 s each on one H200.", "PBEsol relaxation of a bulk crystal, in our DFT code (1 atoms): 8 s on 16 vCPUs (AMD EPYC).", "PBEsol relaxation of a bulk crystal, in our DFT code (1 atoms): 5 s on 8 vCPUs (AMD EPYC).", "PBEsol single point, in our DFT code, 3 runs (40 to 80 atoms): 13 to 25 s each on one H200.", "RPBE relaxation of a bulk crystal, in our DFT code (1 atoms): 7 s on 16 vCPUs (AMD EPYC).", "RPBE relaxation of a bulk crystal, in our DFT code (1 atoms): 5 s on 8 vCPUs (AMD EPYC).", "RPBE single point, in our DFT code, 3 runs (40 to 80 atoms): 14 to 18 s each on one H200.", "r²SCAN transmission in our DFT code, 3 runs (160 atoms): 88 to 98 s each on one H200.", "PBEsol transmission in our DFT code (160 atoms): 75 s on one H200.", "LAK transmission in our DFT code (160 atoms): 96 s on one H200.", "PBEsol+SOC transmission in our DFT code (160 atoms): 340 s on one H200."]}